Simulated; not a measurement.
{"formula": "Ba5GaAl5", "space_group": "P-6m2", "property": "relaxed structure and formation energy", "method": {"name": "r²SCAN", "program": "dft", "known_error": "On alloys and other crystals with few anions or none in our tests, it missed measured formation enthalpies by 0.05 eV per atom and volumes by 1.5% on average. Its competing phases and elements may have used one too. Put on one zero, their energies agreed within 0.13 meV per atom in nine of ten, but about one magnetic run in fifty ended in another state."}, "notes": ["A learned potential took the relaxation's first steps, and DFT finished it. No distortion of lower symmetry was looked for, except any that an order of spins or orbitals brings, so the crystal may be unstable against one.", "The hull is built from a list of measured and predicted phases of these elements, in the same method. Most of those were relaxed by a learned potential and then loosely by DFT, which in a few left the potential's cell as it was.", "The states at the Fermi level are averaged over about 0.1 eV.", "A label such as Ba1 counts that element's sites, in the structure's order.", "The formation energy is relative to bcc Ba, α-Ga and fcc Al.", "Our list of phases has no other structure of this formula, so none was compared.", "r²SCAN can give a metal moments that are too large, or that the real one lacks, and can choose the wrong order."], "caution": "Some of these results are doubtful; see the notes after them.", "values": {"formation_energy_eV_per_atom": -0.313, "energy_above_hull_meV_per_atom": 17, "cohesive_energy_eV_per_atom": 3.13, "band_gap_eV": 0.0, "states_at_fermi_level_per_eV_per_atom": 0.49, "unenhanced_sommerfeld_coefficient_mJ_per_K2_per_mol_of_atoms": 1.16, "density_g_per_cm3": 4.17, "volume_Å3_per_atom": 32.27, "magnetic_order": "ferromagnetic", "kind_of_order_is_decided_in_this_method": false, "net_moment_μB_per_formula_unit": 0.95, "dimensions_of_bonding": 3, "is_polar": false, "nearest_neighbours_Å": {"Al–Al": 2.71, "Ba–Al": 3.48, "Ba–Ga": 3.48}, "neighbours": {"Ba1": "3 Ga at 3.48 Å, 2 Al at 3.66 Å and 6 Ba at 4.18 Å", "Ba2": "9 Al (3 at 3.48 and 6 at 3.58 Å), 1 Ga at 3.71 Å and 4 Ba (3 at 3.74 and 1 at 3.88 Å)", "Ba3": "6 Al (3 at 3.71 and 3 at 3.72 Å), 7 Ba (3 at 3.74, 3 at 4.18 and 1 at 4.65 Å) and 3 Ga at 4.18 Å", "Ga": "11 Ba (3 at 3.48, 2 at 3.71 and 6 at 4.18 Å)", "Al1": "3 Al at 2.71 Å and 7 Ba (3 at 3.48, 1 at 3.66 and 3 at 3.72 Å)", "Al2": "6 Al (2 at 2.71, 2 at 2.83 and 2 at 3.19 Å) and 6 Ba (4 at 3.58 and 2 at 3.71 Å) [icosahedron]"}, "lowest_mixture_of_other_formulas": [{"formula": "Ba4Al5", "space_group": "P6_3/mmc", "share_of_atoms": 0.573, "formation_energy_eV_per_atom": -0.292, "structure_is_from": "the Materials Project"}, {"formula": "Ba4Ga2Al3", "space_group": "P6_3/mmc", "share_of_atoms": 0.409, "formation_energy_eV_per_atom": -0.398, "structure_is_from": "our own calculations"}, {"formula": "Ba", "share_of_atoms": 0.018}], "energy_above_that_mixture_meV_per_atom": 17}, "structure": {"cell": {"a": 6.019, "c": 11.312}, "sites": [["Ba", "1a", 0, 0, 0], ["Ba", "2h", "1/3", "2/3", 0.3283], ["Ba", "2i", "2/3", "1/3", 0.2056], ["Ga", "1c", "1/3", "2/3", 0], ["Al", "2g", 0, 0, 0.324], ["Al", "3k", 0.8236, 0.1764, 0.5]], "relaxed_in": "r²SCAN", "before_relaxation": {"source": "a calculated one from the Alexandria database", "space_group": "P-6m2", "cell": {"a": 6.058, "c": 11.255}, "sites": [["Ba", "1a", 0, 0, 0], ["Ba", "2h", "1/3", "2/3", 0.3288], ["Ba", "2i", "2/3", "1/3", 0.2039], ["Ga", "1c", "1/3", "2/3", 0], ["Al", "2g", 0, 0, 0.3221], ["Al", "3k", 0.8227, 0.1773, 0.5]]}}, "notes_on_the_results": {"notes": ["The relaxed crystal is itself among the listed phases, one from Alexandria.", "The magnetic order is undecided, since the lowest states are too close to rank with confidence."]}, "run_times": {"relaxation_and_ground_state": ["The learned potential PET-MAD, first guess at the structure, which DFT may not use (11 atoms): 13 s on 4 vCPUs (AMD EPYC).", "r²SCAN single point, 3 runs (11 atoms): from 15 s (144 k-points, light settings) to 39 s (32 k-points, spin-polarised) on 4 vCPUs (AMD EPYC), summing to 88 s.", "r²SCAN single point, 5 runs (spin-polarised): from 15 s to 32 s (both of those: 22 atoms, 72 k-points, light settings) on 16 vCPUs (AMD EPYC), summing to 1.9 min.", "r²SCAN relaxation (11 atoms, 144 k-points, spin-polarised, 4 steps): 23 s on 16 vCPUs (AMD EPYC).", "r²SCAN single point (22 atoms, 72 k-points, spin-polarised, light settings): 3.6 min on 16 vCPUs (AMD EPYC).", "r²SCAN single point with band energies (11 atoms, 384 k-points, bands at 84 k-points, spin-polarised): 42 s on 16 vCPUs (AMD EPYC).", "Together these used 1.9 vCPU-hours."]}}